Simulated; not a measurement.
{"formula": "KInMo2O8", "space_group": "Pnma", "property": "effective masses", "method": {"name": "r²SCAN without spin–orbit coupling or phonons, as the bare bands' conductivity masses, averaged over each edge's carriers at 300 K", "program": "The DFT code and BoltzTraP2 26.3.1"}, "notes": ["A carrier's mass is the harmonic mean over directions.", "The distance to the next band is the least at one k-point, among the states within 0.1 eV of the edge.", "Coordinates of k are in the reciprocal axes of the conventional cell.", "The remaining notes are on the crystal's structure and ground state.", "In a wide-gap oxide of Ti, V, Nb, Ta, Mo or W, the gap in r²SCAN is typically 0 to 15% below the measured edge of absorption, by our tests."], "caution": "Some of these results are doubtful; see the notes after them.", "structure": {"cell": {"a": 14.821, "b": 5.878, "c": 8.781}, "sites": [["K", "4c", 0.1262, 0.25, 0.0503], ["In", "4c", 0.3937, 0.25, 0.1961], ["Mo", "4c", 0.2171, 0.25, 0.4977], ["Mo", "4c", 0.4609, 0.25, 0.7844], ["O", "4c", 0.14, 0.25, 0.3528], ["O", "4c", 0.3262, 0.25, 0.4095], ["O", "4c", 0.3516, 0.25, 0.7201], ["O", "4c", 0.4652, 0.25, 0.985], ["O", "8d", 0.0188, 0.0069, 0.7922], ["O", "8d", 0.198, 0.503, 0.6057]], "relaxed_in": "r²SCAN", "starting_structure": "a measured one from the Crystallography Open Database"}, "values": {"electron_mass_mₑ": 4.1, "electron_masses_by_direction_mₑ": {"along b": 1.6, "along c": 17, "along a": 20}, "electron_density_of_states_mass_mₑ": 11, "effective_density_of_conduction_states_at_300_K_per_cm3": 8.6e+20, "conduction_bottom_at": "zone-boundary point k = (0, 0.5, 0.5)", "distance_to_the_next_conduction_band_eV": 0.0, "hole_mass_mₑ": 5.6, "hole_masses_by_direction_mₑ": {"along a": 4.0, "along c": 6.0, "along b": 8.5}, "hole_density_of_states_mass_mₑ": 9.0, "effective_density_of_valence_states_at_300_K_per_cm3": 6.8e+20, "valence_top_at": "Γ", "distance_to_the_next_valence_band_eV": 0.0}, "ground_state": {"method": "r²SCAN", "program": "dft", "energy_above_hull_meV_per_atom": 0, "magnetic_order": "none"}, "notes_on_the_results": {"notes": ["Two bands meet at the conduction bottom, to within 5 meV."], "on_the_method": {"known_error": "We have no test on bands as narrow as its electrons' and holes', whose masses depend strongly on the functional, and whose real carriers often hop as small polarons."}}, "run_times": {"this_property": ["r²SCAN single point with band energies, 5 runs (48 atoms, 12 k-points): from 18 s (bands at 24 k-points) to 2.1 min (bands at 320 k-points) on 16 vCPUs (AMD EPYC), summing to 6.8 min.", "r²SCAN single point with band energies (48 atoms, 12 k-points, bands at 1 k-point): 21 s on 4 vCPUs (AMD EPYC).", "BoltzTraP2, band interpolation and Boltzmann transport (48 atoms, 24 bands, 408 irreducible k-points): 6 s on 4 vCPUs (Intel Xeon).", "Together these used 1.8 vCPU-hours."]}}